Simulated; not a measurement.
{"kind": "the pinning of a ferroelectric domain wall by a point defect", "material": "HfO₂", "phase": "the polar orthorhombic phase (Pca2₁), with its long axis a, its polar and spacer layers of oxygen stacked along b, and its polar axis c. Its non-polar parent is taken as the cubic fluorite", "condition": "on its own relaxed lattice", "wall": "180° wall on (100), with the tetragonal pattern reversed and the polar layers in register", "domains": "B is A under the operation (a,b,−c) about a cation's site of the cubic fluorite. The tetragonal pattern is the oxygen columns' alternating shift along a.", "route": "As the wall moves, the threefold oxygens pass through the cations' plane, into the next tetrahedron along c.", "defect": "La in place of Hf, with a charge of −1", "site": "at (0, 0, 0) of the non-polar parent's cell", "method": "Plane-wave PAW DFT at 0 K, with no applied field and no zero-point energy, in our DFT code, whose builds are named with the runs below. The main method is r²SCAN+rVV10, on whose forces the structures were relaxed. The periodic cell has 192 sites and two walls, and is 42 Å long. Its vectors are held at the clean cell's, midway through a step. The defect repeats every 7.1 Å along the wall, one to 51 Å², and every energy is for that area. A uniform background balances its charge, with no correction. Its images make a charged sheet, whose field can attract a wall that is more polarisable than a domain. One wall was put at 6 places, 2.6 Å apart. At each, the defect began on its own site, wherever the switching had carried that, and its diffusion wasn't searched. Deep in a domain the defect lies 11.8 Å or more from either wall. Each time DFT relaxed it, the learned potential PET-MAD then relaxed 11 shaken copies, and DFT tried the lowest other forms that it found, and those from the wall's other places, if any. PET-MAD also relaxed up to 14 starts each time with one nearby oxygen moved by about 1 Å. DFT tried up to three low forms from those, and any like forms from the other places, short of a hop, which lowered none of the structures. A wall's stated distance leaves out any slide or lean of under a fifth of a step. At its lowest place, the host's moves and any empty site count from a clean cell whose wall lies only about there, which can shift them by 0.1 Å or more. A climbing elastic band joins each place to the next. It began on the clean wall's path, and on another too where PET-MAD found a lower one from other orders of the moving rows. The values in r²SCAN, PBEsol, LDA and HSE06 are single points on the main method's structures, stretched to each one's own lattice, which tend to agree better than separate relaxations would. Our DFT code's energies are on a shifted 2×2×1 k-mesh, at a cutoff of 540 eV (510 in HSE06). Its search for lower electronic states was on for each of those points, which were closed shells, without spin.", "numerical_checks": "For 55 cases in AlN, GaN and ZnO, a cell of 1.5 or 2 times the area, with longer columns, changed 54 bindings by 0.012 eV on average (7% of their mean size, and 0.15 eV at most, though some under 0.04 eV rose by half or more), and one by 0.22 eV, or 46% (GaN's N vacancy with a charge of +3, which took another form in the wider cell). But the barrier through the defect, less the clean wall's, fell in 46 of the 47 that have one, on average by about 100% of its mean size, and in nine enough to change its sign. For three defects in PbTiO₃, at 2.25 times the area, those two changes were 27% and 87%. For six at HfO₂'s Pbca wall, at twice the area, they were 7% and 104%, and for a charged vacancy the second changed sign. At another of HfO₂'s (010) walls three bindings fell by 8 to 38%, most for a charged vacancy that had held the wall partway through a step. So barriers, and such bindings, hold only for the cell that is named. Other walls of fluorites, and the niobates, hadn't been compared so. In 16 cases VASP's bindings on the same structures differed by 4% on average. Three times as many shaken copies changed none of 15 defects in AlN, HfO₂ and PbTiO₃ by over 1 meV, but shakes can miss a lower form altogether. Only fluorites can have had such starts, and the method says if they did. ", "series": ["The 180° wall on (100), with the tetragonal pattern reversed and the polar layers in register, moving so that the threefold oxygens pass through the cations' plane, into the next tetrahedron along c, in HfO₂, on its own relaxed lattice, with a defect at (0, 0, 0) of the non-polar parent's cell, in a supercell of 192 sites, changing the defect", "The 180° wall on (100), with the tetragonal pattern reversed and the polar layers in register, moving so that the threefold oxygens pass through the cations' plane, into the next tetrahedron along c, with La in place of a cation, with a charge of −1, at (0, 0, 0) of the non-polar parent's cell, in a supercell of 192 sites, changing the crystal"], "lab_check": "No measured wall energy, barrier or binding energy was found for HfO₂ or ZrO₂, so these values are unchecked. Of the first twelve 180° walls calculated in Hf₀.₅Zr₀.₅O₂, the main method's lowest is the one that is locally Pbca, which is the one that has been imaged (PMC8814215). That is a weak test, since earlier calculations agree. A preprint's line scans find more La at two of HfO₂'s walls than in the domains (arXiv:2603.15041), and our mark, set beforehand, was that La paired with a vacancy binds by over 0.05 eV at more than half of the walls. It does so at four of the six that were calculated, one of them by only 0.07 eV, and the other two give no binding, since the vacancy hops. That too is weak, as it tests only a sign, and our rule for telling a hop was settled after those runs.", "frame": "The wall lies in the xy plane, with the domain A above it and B below, and a step moves it upwards, so that B grows. From the non-polar parent, A's cations are shifted against its anions towards +x, and B's towards −x, and at a 90° wall both towards +z as well. A row is a line of atoms along x.", "meanings": "The binding energy is how far the lowest of the wall's places lies below the defect deep in the domain that it prefers. It's about zero or negative for a defect that repels the wall. The highest climb is the largest rise from any place to a later one as the wall passes, where steps beyond those calculated are taken to have the clean barrier.", "binding_energy_eV": {"r²SCAN+rVV10": 0.435, "r²SCAN": 0.432, "PBEsol": 0.39, "LDA": 0.411, "HSE06": 0.427}, "energy_deep_in_B_less_that_deep_in_A_eV": {"r²SCAN+rVV10": -0.004, "r²SCAN": -0.003, "PBEsol": -0.003, "LDA": -0.004, "HSE06": -0.003}, "clean_wall's_barrier_eV": {"r²SCAN+rVV10": 0.097, "r²SCAN": 0.09, "PBEsol": 0.103, "LDA": 0.124, "HSE06": 0.097}, "barrier_of_the_step_through_the_defect_upwards_and_downwards_eV": {"r²SCAN+rVV10": [0.032, 0.319], "r²SCAN": [0.047, 0.342], "PBEsol": [0.045, 0.297], "LDA": [0.038, 0.282], "HSE06": [0.06, 0.365]}, "highest_climb_to_pass_the_defect_upwards_and_downwards_eV": {"r²SCAN+rVV10": [0.543, 0.599], "r²SCAN": [0.534, 0.587], "PBEsol": [0.51, 0.55], "LDA": [0.551, 0.593], "HSE06": [0.538, 0.589]}, "agreement": "The methods agree on the sign of the defect's binding energy to the wall, and span 10% of the largest value. The methods agree on the sign of the barrier of the step through the defect, as the mean of its two directions, less the clean wall's, and span 69% of the largest value. The methods agree on the sign of the highest climb to pass the defect, in the harder direction, less the clean wall's barrier, and span 11% of the largest value.", "as_the_wall_passes": {"states": ["defect deep in A", "wall 6.5 Å below the defect", "top of band 1", "wall 3.9 Å below the defect", "top of band 2", "wall 1.3 Å below the defect", "top of band 3", "wall 1.3 Å above the defect", "top of band 4", "wall 3.9 Å above the defect", "top of band 5", "wall 6.5 Å above the defect", "defect deep in B"], "energies_eV": {"r²SCAN+rVV10": [0.0, 0.03, 0.16, 0.071, 0.144, -0.152, -0.12, -0.439, 0.105, -0.01, 0.088, -0.026, -0.004], "r²SCAN": [0.0, 0.033, 0.151, 0.079, 0.149, -0.14, -0.093, -0.435, 0.099, -0.002, 0.079, -0.023, -0.003], "PBEsol": [0.0, 0.029, 0.157, 0.071, 0.151, -0.142, -0.096, -0.393, 0.117, -0.002, 0.091, -0.022, -0.003], "LDA": [0.0, 0.027, 0.178, 0.068, 0.163, -0.171, -0.134, -0.415, 0.136, -0.01, 0.107, -0.025, -0.004], "HSE06": [0.0, 0.034, 0.157, 0.082, 0.16, -0.125, -0.065, -0.43, 0.109, 0.0, 0.083, -0.023, -0.003]}}, "in_r²SCAN+rVV10": {"clean_wall_energy_mJ_per_m2": 268, "single_domain": {"lattice_Å": {"a": 5.231, "b": 5.018, "c": 5.043}, "change_of_polarisation_as_the_wall_passes_by_Berry_phases_µC_per_cm2": 136.1}, "deep_in_A": {"La in place of Hf": {"distances_to_the_nearest_counter_ions_Å": [2.21, 2.31, 2.36, 2.4, 2.43, 2.44, 2.45, 3.03], "Bader_charge": 2.14}, "furthest_move_of_a_host_atom": "O, by 0.33 Å"}, "deep_in_B": {"La in place of Hf": {"distances_to_the_nearest_counter_ions_Å": [2.21, 2.31, 2.36, 2.4, 2.43, 2.44, 2.45, 3.03], "Bader_charge": 2.14}, "furthest_move_of_a_host_atom": "O, by 0.33 Å"}, "at_the_lowest_of_the_wall's_places": {"La in place of Hf": {"distances_to_the_nearest_counter_ions_Å": [2.21, 2.28, 2.31, 2.44, 2.46, 2.51, 2.75, 2.79], "Bader_charge": 2.13}, "furthest_move_of_a_host_atom": "O, by 0.44 Å"}}, "from_the_last_filled_level_to_the_first_empty_one_on_the_k-mesh_deep_in_A_deep_in_B_and_at_the_lowest_place_eV": {"about": "The charged sheet bends the bands across this cell, which can narrow these by 1 eV or more, and in a squat cell its images can widen them. So they're neither the crystal's gap nor a lone defect's level.", "r²SCAN+rVV10": [4.36, 4.35, 4.1], "HSE06": [5.44, 5.42, 5.15], "with_the_walls_and_no_defect": {"r²SCAN+rVV10": 4.75, "HSE06": 5.88}}, "structure_in_r²SCAN+rVV10": {"about": "The atoms within 3.9 Å of the defect at the lowest of the wall's places, in Å from it.", "atoms": ["La 0.000 0.000 0.000", "O -0.598 2.014 -0.698", "O 1.316 -1.127 -1.485", "O 0.476 0.785 2.122", "O -1.375 -1.490 1.356", "O -1.346 -1.264 -1.620", "O 1.266 -1.732 1.310", "O -2.608 0.723 0.496", "O 2.625 0.742 0.562", "O 1.779 1.569 -1.930", "Hf 2.380 -0.151 2.405", "O -0.357 -3.305 -0.685", "Hf -2.450 -2.439 -0.239", "O -0.619 0.860 -3.329", "Hf 2.511 -2.427 -0.254", "Hf 0.078 -2.477 -2.559", "Hf -2.711 -0.153 2.355", "Hf -2.532 2.590 -0.254", "Hf 2.593 2.579 -0.239", "Hf -0.019 2.674 -2.513", "Hf -0.115 -2.466 2.717", "O 1.188 3.345 1.177", "Hf -0.115 2.561 2.728", "Hf 2.481 -0.087 -2.889", "Hf -2.514 -0.130 -2.892"]}, "run_times": ["r²SCAN+rVV10 relaxation of the unit cell in our DFT code, with starts or steps proposed by the learned potential PET-MAD, and its Berry phases (12 atoms): 73 s on 8 vCPUs (AMD EPYC).", "r²SCAN+rVV10 relaxations and elastic bands of a clean wall in our DFT code, with starts or steps proposed by the learned potential PET-MAD (96 atoms): 1,931 s on 8 vCPUs (AMD EPYC).", "r²SCAN+rVV10 single points in our DFT code, with a search for lower electronic states (96 atoms): 954 s on 8 vCPUs (AMD EPYC).", "r²SCAN+rVV10 relaxations and elastic bands of the clean wall in the defect's cell, in our DFT code, with starts or steps proposed by the learned potential PET-MAD (192 atoms): 2,864 s on 32 vCPUs (AMD EPYC).", "r²SCAN+rVV10 relaxations of the defect with the wall at one place, in our DFT code, with starts or steps proposed by the learned potential PET-MAD, 8 runs (192 atoms): 209 to 302 s each on 16 vCPUs (AMD EPYC).", "r²SCAN+rVV10 relaxations in our DFT code, where the defect's forms at the wall's places differed, from each other's (192 atoms): 1,233 s on 16 vCPUs (AMD EPYC).", "a search by the learned potential PET-MAD for forms of the defect with one anion moved far, and r²SCAN+rVV10 relaxations in our DFT code of any low ones, 8 runs (192 atoms): 124 to 355 s each on 16 vCPUs (Intel Xeon).", "r²SCAN+rVV10 elastic bands of one step of the wall, in our DFT code, with starts or steps proposed by the learned potential PET-MAD, 5 runs (192 atoms): 1,109 to 1,633 s each on 16 vCPUs (AMD EPYC).", "r²SCAN+rVV10 single points in our DFT code, with a search for lower electronic states, 2 runs (192 atoms): 1,357 to 2,175 s each on 16 vCPUs (AMD EPYC).", "r²SCAN relaxation of the unit cell in our DFT code, with starts or steps proposed by the learned potential PET-MAD, and its Berry phases (12 atoms): 61 s on 8 vCPUs (AMD EPYC).", "r²SCAN single points in our DFT code, with a search for lower electronic states, 2 runs (192 atoms): 1,471 to 2,205 s each on 16 vCPUs (AMD EPYC).", "PBEsol relaxation of the unit cell in our DFT code, with starts or steps proposed by the learned potential PET-MAD, and its Berry phases (12 atoms): 63 s on 8 vCPUs (AMD EPYC).", "PBEsol single points in our DFT code, with a search for lower electronic states, 2 runs (192 atoms): 311 to 581 s each on 16 vCPUs (AMD EPYC).", "LDA relaxation of the unit cell in our DFT code, with starts or steps proposed by the learned potential PET-MAD, and its Berry phases (12 atoms): 55 s on 8 vCPUs (AMD EPYC).", "LDA single points in our DFT code, with a search for lower electronic states, 2 runs (192 atoms): 309 to 561 s each on 16 vCPUs (AMD EPYC).", "HSE06 relaxation of the unit cell in our DFT code, with starts or steps proposed by the learned potential PET-MAD (12 atoms): 63 s on 8 vCPUs (AMD EPYC).", "HSE06 single points in our DFT code, with a search for lower electronic states (192 atoms): 183 s on one H200.", "HSE06 single points in our DFT code, with a search for lower electronic states (192 atoms): 395 s on one H100."]}